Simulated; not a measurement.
{"material": "amorphous SnTiO₄ on 4H-SiC", "family": "amorphous insulators on GaN and silicon carbide", "design": {"channel": "4H-SiC", "host": "Ti", "guest": "Sn", "share": 0.5, "nitrogen": 0}, "what": "one periodic stack of amorphous SnTiO₄ and 4H-SiC(0001), with two interfaces", "formula": "Sn17Ti17C120H24O80Si120", "method": "Quenched from the melt with the learned potential PET-MAD, and partly relaxed in r²SCAN with the channel's inner planes held. The barriers use this stack's line-up, HSE06 edges for the channel, and dielectric-dependent PBE0 edges for the vibrating glass. The channel is two mirrored halves, whose backs are capped with hydrogen and face each other across a gap.", "check_against_measurements": {"summary": "Barriers for holes were compared with 18 photoemission values from three groups, mostly of simple oxides on GaN. A change of insulator within one group's values was 0.63 eV off, against 1.03 eV for predicting no change, but among the metal oxides alone it was hardly better than predicting no change. Barriers for electrons failed the same check (1.6 eV off, no better than no change), and oxynitrides, the interface's own dipole and the other properties are unchecked.", "properties": {"barrier for holes": {"bar": "missed, with an error in a change of 0.63 eV, where 0.5 was allowed and predicting no change gives 1.03", "least_change_taken_as_resolved": "0.65 eV"}}, "failed": {"barrier for electrons": "an error in a change of 1.63 eV, against a bar of 0.50 and 1.60 for predicting no change"}}, "known_limit": "Against 12 measured cases on GaN and SiC, ten of this method's conduction edges were within about 0.8 eV, as often high as low. MgO's was about 3 eV too low, and that of an oxide of Al and Ti 1.5 eV too high. So a change in the barrier for electrons between insulators was no better than predicting none.", "caveats": ["By our own rule, a cell is partly crystallised if its cations' strongest Bragg peak is over half a perfect crystal's. Glassy ones have 0.15 to 0.4 of it, and some lie between.", "The hybrid's gaps of these glasses can miss those of real films by about 2 eV either way. Silica's is 9.9 eV against a measured 8.9 (Afanas'ev and Stesmans, 2000), and MgO's barriers on GaN are 2.3 eV for holes and 0.1 for electrons, against a measured 1.2 and 2.8 (Supardan and colleagues, 2019)."], "quench_ps": 14.4, "partly_crystallised": false, "strongest_bragg_peak_of_the_cations": 0.484, "barriers_ev": {"electrons": -0.869, "holes": 2.217}, "r2scan_gap_at_one_k_point_ev": 1.633, "largest_force_left_ev_angstrom": 0.479, "structure_from_learned_potential": {"lattice_angstrom": [[9.228, 5.328, 0.0], [-9.228, 5.328, 0.0], [0.0, 0.0, 45.7]], "sites_fractional": [["Si", 0.0015, 0.5092, 0.6004], ["Si", 0.1673, 0.8394, 0.5993], ["Si", 0.9986, 0.0058, 0.601], ["Si", 0.17, 0.3376, 0.5983], ["Si", 0.3314, 0.6668, 0.601], ["Si", 0.3339, 0.1696, 0.5976], ["Si", 0.5005, 0.504, 0.5987], ["Si", 0.6688, 0.8399, 0.6012], ["Si", 0.4959, 0.003, 0.6013], ["Si", 0.6673, 0.3367, 0.5994], ["Si", 0.8321, 0.6726, 0.5998], ["Si", 0.8394, 0.174, 0.6012], ["C", 0.1687, 0.6724, 0.586], ["C", 0.3329, 0.003, 0.5852], ["C", 0.1656, 0.1684, 0.5853], ["C", 0.3345, 0.5041, 0.5852], ["C", 0.499, 0.8358, 0.5877], ["C", 0.5015, 0.337, 0.585], ["C", 0.6665, 0.6716, 0.5862], ["C", 0.8338, 0.0052, 0.5861], ["C", 0.6678, 0.1682, 0.5874], ["C", 0.8334, 0.505, 0.5861], ["C", 0.9997, 0.8385, 0.5864], ["C", 0.0032, 0.3413, 0.5864], ["Si", 0.1671, 0.6675, 0.5449], ["Si", 0.3332, 0.0001, 0.5444], ["Si", 0.1658, 0.1663, 0.5444], ["Si", 0.3335, 0.501, 0.5444], ["Si", 0.4998, 0.8338, 0.5456], ["Si", 0.5004, 0.334, 0.5442], ["Si", 0.6668, 0.6677, 0.5449], ["Si", 0.8333, 0.0009, 0.5451], ["Si", 0.6669, 0.1663, 0.5454], ["Si", 0.8334, 0.501, 0.5449], ["Si", 0.9998, 0.8344, 0.545], ["Si", 0.0004, 0.3348, 0.545], ["C", 0.1667, 0.5, 0.5309], ["C", 0.3333, 0.8333, 0.5309], ["C", 0.1667, 1.0, 0.5309], ["C", 0.3333, 0.3333, 0.5309], ["C", 0.5, 0.6667, 0.5309], ["C", 0.5, 0.1667, 0.5309], ["C", 0.6667, 0.5, 0.5309], ["C", 0.8333, 0.8333, 0.5309], ["C", 0.6667, 1.0, 0.5309], ["C", 0.8333, 0.3333, 0.5309], ["C", 0.0, 0.6667, 0.5309], ["C", 0.0, 0.1667, 0.5309], ["Si", 0.1667, 0.5, 0.4895], ["Si", 0.3333, 0.8333, 0.4895], ["Si", 0.1667, 1.0, 0.4895], ["Si", 0.3333, 0.3333, 0.4895], ["Si", 0.5, 0.6667, 0.4895], ["Si", 0.5, 0.1667, 0.4895], ["Si", 0.6667, 0.5, 0.4895], ["Si", 0.8333, 0.8333, 0.4895], ["Si", 0.6667, 1.0, 0.4895], ["Si", 0.8333, 0.3333, 0.4895], ["Si", 0.0, 0.6667, 0.4895], ["Si", 0.0, 0.1667, 0.4895], ["C", 0.1667, 0.6667, 0.4757], ["C", 0.3333, 0.0, 0.4757], ["C", 0.1667, 0.1667, 0.4757], ["C", 0.3333, 0.5, 0.4757], ["C", 0.5, 0.8333, 0.4757], ["C", 0.5, 0.3333, 0.4757], ["C", 0.6667, 0.6667, 0.4757], ["C", 0.8333, 0.0, 0.4757], ["C", 0.6667, 0.1667, 0.4757], ["C", 0.8333, 0.5, 0.4757], ["C", 0.0, 0.8333, 0.4757], ["C", 0.0, 0.3333, 0.4757], ["Si", 0.1667, 0.6667, 0.4344], ["Si", 0.3333, 0.0, 0.4344], ["Si", 0.1667, 0.1667, 0.4344], ["Si", 0.3333, 0.5, 0.4344], ["Si", 0.5, 0.8333, 0.4344], ["Si", 0.5, 0.3333, 0.4344], ["Si", 0.6667, 0.6667, 0.4344], ["Si", 0.8333, 0.0, 0.4344], ["Si", 0.6667, 0.1667, 0.4344], ["Si", 0.8333, 0.5, 0.4344], ["Si", 0.0, 0.8333, 0.4344], ["Si", 0.0, 0.3333, 0.4344], ["C", 1.0, 0.5, 0.4207], ["C", 0.1667, 0.8333, 0.4207], ["C", 0.0, 0.0, 0.4207], ["C", 0.1667, 0.3333, 0.4207], ["C", 0.3333, 0.6667, 0.4207], ["C", 0.3333, 0.1667, 0.4207], ["C", 0.5, 0.5, 0.4207], ["C", 0.6667, 0.8333, 0.4207], ["C", 0.5, 1.0, 0.4207], ["C", 0.6667, 0.3333, 0.4207], ["C", 0.8333, 0.6667, 0.4207], ["C", 0.8333, 0.1667, 0.4207], ["Si", 1.0, 0.5, 0.3793], ["Si", 0.1667, 0.8333, 0.3793], ["Si", 0.0, 0.0, 0.3793], ["Si", 0.1667, 0.3333, 0.3793], ["Si", 0.3333, 0.6667, 0.3793], ["Si", 0.3333, 0.1667, 0.3793], ["Si", 0.5, 0.5, 0.3793], ["Si", 0.6667, 0.8333, 0.3793], ["Si", 0.5, 1.0, 0.3793], ["Si", 0.6667, 0.3333, 0.3793], ["Si", 0.8333, 0.6667, 0.3793], ["Si", 0.8333, 0.1667, 0.3793], ["C", 0.1667, 0.6667, 0.3655], ["C", 0.3333, 0.0, 0.3655], ["C", 0.1667, 0.1667, 0.3655], ["C", 0.3333, 0.5, 0.3655], ["C", 0.5, 0.8333, 0.3655], ["C", 0.5, 0.3333, 0.3655], ["C", 0.6667, 0.6667, 0.3655], ["C", 0.8333, 0.0, 0.3655], ["C", 0.6667, 0.1667, 0.3655], ["C", 0.8333, 0.5, 0.3655], ["C", 0.0, 0.8333, 0.3655], ["C", 0.0, 0.3333, 0.3655], ["H", 0.1667, 0.6667, 0.3421], ["H", 0.3333, 0.0, 0.3421], ["H", 0.1667, 0.1667, 0.3421], ["H", 0.3333, 0.5, 0.3421], ["H", 0.5, 0.8333, 0.3421], ["H", 0.5, 0.3333, 0.3421], ["H", 0.6667, 0.6667, 0.3421], ["H", 0.8333, 0.0, 0.3421], ["H", 0.6667, 0.1667, 0.3421], ["H", 0.8333, 0.5, 0.3421], ["H", 0.0, 0.8333, 0.3421], ["H", 0.0, 0.3333, 0.3421], ["Si", 0.003, 0.5032, 0.9989], ["Si", 0.167, 0.8366, 0.0003], ["Si", 0.0003, 0.0008, 0.0009], ["Si", 0.167, 0.3359, 0.0006], ["Si", 0.332, 0.6699, 0.9996], ["Si", 0.3344, 0.1696, 0.0006], ["Si", 0.5025, 0.5033, 0.9991], ["Si", 0.665, 0.8341, 0.9995], ["Si", 0.5006, 0.0031, 0.0011], ["Si", 0.6694, 0.3348, 0.9992], ["Si", 0.8342, 0.6697, 0.9994], ["Si", 0.8351, 0.1707, 0.9997], ["C", 0.1671, 0.6701, 0.0138], ["C", 0.3338, 0.0027, 0.014], ["C", 0.1675, 0.1686, 0.0141], ["C", 0.3351, 0.5038, 0.0132], ["C", 0.499, 0.8352, 0.0138], ["C", 0.5016, 0.3357, 0.0131], ["C", 0.6672, 0.6686, 0.0136], ["C", 0.8335, 0.0016, 0.0133], ["C", 0.6674, 0.1682, 0.0141], ["C", 0.8349, 0.5023, 0.013], ["C", 0.0009, 0.8351, 0.0141], ["C", 0.0011, 0.3365, 0.014], ["Si", 0.1665, 0.667, 0.0549], ["Si", 0.3333, 0.0004, 0.0553], ["Si", 0.1667, 0.167, 0.0552], ["Si", 0.3339, 0.501, 0.0547], ["Si", 0.4998, 0.8335, 0.055], ["Si", 0.5005, 0.334, 0.0547], ["Si", 0.6667, 0.6668, 0.0548], ["Si", 0.8332, 0.0002, 0.0547], ["Si", 0.667, 0.1671, 0.0551], ["Si", 0.8336, 0.5003, 0.0544], ["Si", 0.9999, 0.8332, 0.0552], ["Si", 1.0, 0.334, 0.0549], ["C", 0.1667, 0.5, 0.0688], ["C", 0.3333, 0.8333, 0.0688], ["C", 0.1667, 1.0, 0.0688], ["C", 0.3333, 0.3333, 0.0688], ["C", 0.5, 0.6667, 0.0688], ["C", 0.5, 0.1667, 0.0688], ["C", 0.6667, 0.5, 0.0688], ["C", 0.8333, 0.8333, 0.0688], ["C", 0.6667, 1.0, 0.0688], ["C", 0.8333, 0.3333, 0.0688], ["C", 0.0, 0.6667, 0.0688], ["C", 0.0, 0.1667, 0.0688], ["Si", 0.1667, 0.5, 0.1102], ["Si", 0.3333, 0.8333, 0.1102], ["Si", 0.1667, 1.0, 0.1102], ["Si", 0.3333, 0.3333, 0.1102], ["Si", 0.5, 0.6667, 0.1102], ["Si", 0.5, 0.1667, 0.1102], ["Si", 0.6667, 0.5, 0.1102], ["Si", 0.8333, 0.8333, 0.1102], ["Si", 0.6667, 1.0, 0.1102], ["Si", 0.8333, 0.3333, 0.1102], ["Si", 0.0, 0.6667, 0.1102], ["Si", 0.0, 0.1667, 0.1102], ["C", 0.1667, 0.6667, 0.124], ["C", 0.3333, 0.0, 0.124], ["C", 0.1667, 0.1667, 0.124], ["C", 0.3333, 0.5, 0.124], ["C", 0.5, 0.8333, 0.124], ["C", 0.5, 0.3333, 0.124], ["C", 0.6667, 0.6667, 0.124], ["C", 0.8333, 0.0, 0.124], ["C", 0.6667, 0.1667, 0.124], ["C", 0.8333, 0.5, 0.124], ["C", 0.0, 0.8333, 0.124], ["C", 0.0, 0.3333, 0.124], ["Si", 0.1667, 0.6667, 0.1653], ["Si", 0.3333, 0.0, 0.1653], ["Si", 0.1667, 0.1667, 0.1653], ["Si", 0.3333, 0.5, 0.1653], ["Si", 0.5, 0.8333, 0.1653], ["Si", 0.5, 0.3333, 0.1653], ["Si", 0.6667, 0.6667, 0.1653], ["Si", 0.8333, 0.0, 0.1653], ["Si", 0.6667, 0.1667, 0.1653], ["Si", 0.8333, 0.5, 0.1653], ["Si", 0.0, 0.8333, 0.1653], ["Si", 0.0, 0.3333, 0.1653], ["C", 1.0, 0.5, 0.1789], ["C", 0.1667, 0.8333, 0.1789], ["C", 0.0, 0.0, 0.1789], ["C", 0.1667, 0.3333, 0.1789], ["C", 0.3333, 0.6667, 0.1789], ["C", 0.3333, 0.1667, 0.1789], ["C", 0.5, 0.5, 0.1789], ["C", 0.6667, 0.8333, 0.1789], ["C", 0.5, 1.0, 0.1789], ["C", 0.6667, 0.3333, 0.1789], ["C", 0.8333, 0.6667, 0.1789], ["C", 0.8333, 0.1667, 0.1789], ["Si", 1.0, 0.5, 0.2204], ["Si", 0.1667, 0.8333, 0.2204], ["Si", 0.0, 0.0, 0.2204], ["Si", 0.1667, 0.3333, 0.2204], ["Si", 0.3333, 0.6667, 0.2204], ["Si", 0.3333, 0.1667, 0.2204], ["Si", 0.5, 0.5, 0.2204], ["Si", 0.6667, 0.8333, 0.2204], ["Si", 0.5, 1.0, 0.2204], ["Si", 0.6667, 0.3333, 0.2204], ["Si", 0.8333, 0.6667, 0.2204], ["Si", 0.8333, 0.1667, 0.2204], ["C", 0.1667, 0.6667, 0.2342], ["C", 0.3333, 0.0, 0.2342], ["C", 0.1667, 0.1667, 0.2342], ["C", 0.3333, 0.5, 0.2342], ["C", 0.5, 0.8333, 0.2342], ["C", 0.5, 0.3333, 0.2342], ["C", 0.6667, 0.6667, 0.2342], ["C", 0.8333, 0.0, 0.2342], ["C", 0.6667, 0.1667, 0.2342], ["C", 0.8333, 0.5, 0.2342], ["C", 0.0, 0.8333, 0.2342], ["C", 0.0, 0.3333, 0.2342], ["H", 0.1667, 0.6667, 0.2576], ["H", 0.3333, 0.0, 0.2576], ["H", 0.1667, 0.1667, 0.2576], ["H", 0.3333, 0.5, 0.2576], ["H", 0.5, 0.8333, 0.2576], ["H", 0.5, 0.3333, 0.2576], ["H", 0.6667, 0.6667, 0.2576], ["H", 0.8333, 0.0, 0.2576], ["H", 0.6667, 0.1667, 0.2576], ["H", 0.8333, 0.5, 0.2576], ["H", 0.0, 0.8333, 0.2576], ["H", 0.0, 0.3333, 0.2576], ["O", 0.9768, 0.8413, 0.6844], ["O", 0.0644, 0.3615, 0.8533], ["O", 0.8714, 0.1939, 0.6363], ["O", 0.4945, 0.3493, 0.6843], ["O", 0.0231, 0.6877, 0.9139], ["Sn", 0.3025, 0.5039, 0.7446], ["O", 0.6603, 0.0251, 0.9154], ["O", 0.8905, 0.0297, 0.8012], ["O", 0.8222, 0.0375, 0.8619], ["O", 0.9721, 0.5799, 0.8533], ["O", 0.0915, 0.4038, 0.7431], ["O", 0.3173, 0.6471, 0.6367], ["O", 0.1859, 0.081, 0.7426], ["O", 0.5218, 0.0525, 0.8594], ["O", 0.3344, 0.1771, 0.6335], ["O", 0.5264, 0.6779, 0.837], ["Ti", 0.3386, 0.1691, 0.7755], ["Ti", 0.0157, 0.2202, 0.6636], ["Ti", 0.5451, 0.5205, 0.8557], ["O", 0.0469, 0.5809, 0.7829], ["O", 0.3298, 0.6816, 0.9635], ["O", 0.2814, 0.0268, 0.6911], ["O", 0.3249, 0.1617, 0.964], ["Ti", 0.6054, 0.2237, 0.8745], ["O", 0.5958, 0.9739, 0.8088], ["Ti", 0.9644, 0.4011, 0.7689], ["O", 0.3278, 0.4098, 0.851], ["O", 0.6065, 0.5456, 0.8928], ["Sn", 0.1571, 0.1772, 0.9403], ["O", 0.0314, 0.188, 0.9078], ["Sn", 0.9764, 0.8186, 0.9353], ["O", 0.9781, 0.2996, 0.8007], ["O", 0.1781, 0.7162, 0.6807], ["O", 0.4597, 0.1996, 0.8059], ["O", 0.78, 0.2773, 0.8471], ["O", 0.8335, 0.6856, 0.6358], ["O", 0.2951, 0.9712, 0.7822], ["Sn", 0.8214, 0.8812, 0.6673], ["O", 0.8366, 0.1779, 0.9644], ["O", 0.5149, 0.1739, 0.9139], ["O", 0.8381, 0.682, 0.9643], ["O", 0.79, 0.337, 0.9003], ["O", 0.9918, 0.017, 0.6367], ["Sn", 0.1815, 0.3722, 0.8171], ["Ti", 0.3529, 0.3287, 0.6536], ["O", 0.7756, 0.3032, 0.7585], ["O", 0.3556, 0.5924, 0.7027], ["O", 0.4552, 0.6586, 0.9151], ["O", 0.3207, 0.5316, 0.7911], ["Ti", 0.1684, 0.3381, 0.8856], ["O", 0.3693, 0.3618, 0.7464], ["O", 0.5075, 0.503, 0.9635], ["Ti", 0.2217, 0.5743, 0.6721], ["Ti", 0.9464, 0.9988, 0.8791], ["Ti", 0.0635, 0.9039, 0.7226], ["O", 0.0163, 0.5093, 0.9637], ["O", 0.6619, 0.334, 0.6345], ["Ti", 0.4863, 0.5174, 0.9242], ["O", 0.4523, 0.8973, 0.6888], ["O", 0.9087, 0.0761, 0.6874], ["O", 0.7049, 0.5673, 0.8354], ["Sn", 0.797, 0.1168, 0.8247], ["O", 0.1699, 0.3328, 0.9652], ["O", 0.1659, 0.8444, 0.6355], ["O", 0.262, 0.0068, 0.8428], ["O", 0.3127, 0.3525, 0.9133], ["O", 0.4865, 0.4931, 0.6344], ["O", 0.1679, 0.0143, 0.918], ["O", 0.186, 0.3324, 0.6342], ["O", 0.616, 0.9916, 0.7416], ["Sn", 0.7094, 0.2064, 0.9365], ["O", 0.6713, 0.7761, 0.6985], ["Sn", 0.9904, 0.6831, 0.6609], ["O", 0.0043, 0.5299, 0.6357], ["O", 0.4723, 0.1902, 0.7432], ["Sn", 0.4192, 0.9929, 0.8203], ["Sn", 0.2161, 0.764, 0.7708], ["O", 0.0686, 0.4017, 0.6793], ["Ti", 0.6332, 0.1653, 0.7359], ["O", 0.1147, 0.4805, 0.9014], ["Sn", 0.6891, 0.3717, 0.6756], ["Ti", 0.9005, 0.6942, 0.8364], ["Ti", 0.3321, 0.9228, 0.667], ["Sn", 0.3425, 0.014, 0.935], ["O", 0.6705, 0.3282, 0.9639], ["O", 0.9395, 0.8486, 0.8569], ["O", 0.6196, 0.7441, 0.7776], ["Ti", 0.9438, 0.4254, 0.8721], ["O", 0.9322, 0.7588, 0.7991], ["O", 0.853, 0.5428, 0.6898], ["O", 0.4668, 0.0018, 0.6362], ["O", 0.1696, 0.8455, 0.9638], ["O", 0.9023, 0.8688, 0.741], ["O", 0.1169, 0.7834, 0.7361], ["Sn", 0.5238, 0.8466, 0.9354], ["Ti", 0.3029, 0.1874, 0.842], ["O", 0.3355, 0.8341, 0.9185], ["O", 0.2319, 0.2207, 0.8041], ["Sn", 0.5286, 0.8141, 0.7163], ["O", 0.6748, 0.8448, 0.6365], ["O", 0.3712, 0.7231, 0.7511], ["Ti", 0.4869, 0.7347, 0.8042], ["O", 0.8688, 0.8847, 0.9111], ["O", 0.6726, 0.211, 0.6983], ["O", 0.1403, 0.1578, 0.8634], ["O", 0.3258, 0.7763, 0.8096], ["O", 0.4943, 0.3024, 0.8599], ["Sn", 0.3378, 0.2154, 0.713], ["O", 0.0101, 0.0001, 0.9648], ["Sn", 0.1573, 0.6361, 0.9331], ["O", 0.6523, 0.8288, 0.9644], ["O", 0.2181, 0.2612, 0.6846], ["O", 0.4962, 0.0063, 0.9644], ["Sn", 0.8332, 0.8524, 0.7807]]}, "structure_after_r2scan": {"lattice_angstrom": [[9.228, 5.328, 0.0], [-9.228, 5.328, 0.0], [0.0, 0.0, 45.7]], "sites_fractional": [["Si", 0.0028, 0.5032, 0.599], ["Si", 0.1663, 0.8345, 0.5994], ["Si", 0.999, 0.0033, 0.6007], ["Si", 0.17, 0.3372, 0.5985], ["Si", 0.3334, 0.668, 0.5982], ["Si", 0.3341, 0.1712, 0.5986], ["Si", 0.5014, 0.5018, 0.5985], ["Si", 0.6683, 0.8362, 0.6006], ["Si", 0.4972, 0.0009, 0.6004], ["Si", 0.6677, 0.3337, 0.5997], ["Si", 0.8329, 0.6702, 0.5996], ["Si", 0.8376, 0.1694, 0.6006], ["C", 0.1673, 0.6695, 0.585], ["C", 0.332, 0.0025, 0.5861], ["C", 0.1657, 0.1683, 0.5859], ["C", 0.3352, 0.5022, 0.585], ["C", 0.5013, 0.8358, 0.5866], ["C", 0.5025, 0.3352, 0.5853], ["C", 0.6674, 0.669, 0.5861], ["C", 0.8339, 0.0022, 0.5861], ["C", 0.668, 0.1666, 0.5871], ["C", 0.8345, 0.5029, 0.5866], ["C", 0.0002, 0.8365, 0.5866], ["C", 0.0023, 0.3365, 0.586], ["Si", 0.1666, 0.6671, 0.5442], ["Si", 0.3328, 0.0002, 0.5447], ["Si", 0.1659, 0.1664, 0.5446], ["Si", 0.3335, 0.5002, 0.5441], ["Si", 0.5006, 0.8341, 0.5449], ["Si", 0.5005, 0.3335, 0.5443], ["Si", 0.6668, 0.6671, 0.5447], ["Si", 0.8333, 0.0004, 0.5449], ["Si", 0.6669, 0.166, 0.5452], ["Si", 0.8335, 0.5007, 0.5448], ["Si", 0.9999, 0.8341, 0.5449], ["Si", 0.0004, 0.3338, 0.5446], ["C", 0.1667, 0.5, 0.5309], ["C", 0.3333, 0.8333, 0.5309], ["C", 0.1667, 1.0, 0.5309], ["C", 0.3333, 0.3333, 0.5309], ["C", 0.5, 0.6667, 0.5309], ["C", 0.5, 0.1667, 0.5309], ["C", 0.6667, 0.5, 0.5309], ["C", 0.8333, 0.8333, 0.5309], ["C", 0.6667, 1.0, 0.5309], ["C", 0.8333, 0.3333, 0.5309], ["C", 0.0, 0.6667, 0.5309], ["C", 0.0, 0.1667, 0.5309], ["Si", 0.1667, 0.5, 0.4895], ["Si", 0.3333, 0.8333, 0.4895], ["Si", 0.1667, 1.0, 0.4895], ["Si", 0.3333, 0.3333, 0.4895], ["Si", 0.5, 0.6667, 0.4895], ["Si", 0.5, 0.1667, 0.4895], ["Si", 0.6667, 0.5, 0.4895], ["Si", 0.8333, 0.8333, 0.4895], ["Si", 0.6667, 1.0, 0.4895], ["Si", 0.8333, 0.3333, 0.4895], ["Si", 0.0, 0.6667, 0.4895], ["Si", 0.0, 0.1667, 0.4895], ["C", 0.1667, 0.6667, 0.4757], ["C", 0.3333, 0.0, 0.4757], ["C", 0.1667, 0.1667, 0.4757], ["C", 0.3333, 0.5, 0.4757], ["C", 0.5, 0.8333, 0.4757], ["C", 0.5, 0.3333, 0.4757], ["C", 0.6667, 0.6667, 0.4757], ["C", 0.8333, 0.0, 0.4757], ["C", 0.6667, 0.1667, 0.4757], ["C", 0.8333, 0.5, 0.4757], ["C", 0.0, 0.8333, 0.4757], ["C", 0.0, 0.3333, 0.4757], ["Si", 0.1667, 0.6667, 0.4344], ["Si", 0.3333, 0.0, 0.4344], ["Si", 0.1667, 0.1667, 0.4344], ["Si", 0.3333, 0.5, 0.4344], ["Si", 0.5, 0.8333, 0.4344], ["Si", 0.5, 0.3333, 0.4344], ["Si", 0.6667, 0.6667, 0.4344], ["Si", 0.8333, 0.0, 0.4344], ["Si", 0.6667, 0.1667, 0.4344], ["Si", 0.8333, 0.5, 0.4344], ["Si", 0.0, 0.8333, 0.4344], ["Si", 0.0, 0.3333, 0.4344], ["C", 1.0, 0.5, 0.4207], ["C", 0.1667, 0.8333, 0.4207], ["C", 0.0, 0.0, 0.4207], ["C", 0.1667, 0.3333, 0.4207], ["C", 0.3333, 0.6667, 0.4207], ["C", 0.3333, 0.1667, 0.4207], ["C", 0.5, 0.5, 0.4207], ["C", 0.6667, 0.8333, 0.4207], ["C", 0.5, 1.0, 0.4207], ["C", 0.6667, 0.3333, 0.4207], ["C", 0.8333, 0.6667, 0.4207], ["C", 0.8333, 0.1667, 0.4207], ["Si", 1.0, 0.5, 0.3793], ["Si", 0.1667, 0.8333, 0.3793], ["Si", 0.0, 0.0, 0.3793], ["Si", 0.1667, 0.3333, 0.3793], ["Si", 0.3333, 0.6667, 0.3793], ["Si", 0.3333, 0.1667, 0.3793], ["Si", 0.5, 0.5, 0.3793], ["Si", 0.6667, 0.8333, 0.3793], ["Si", 0.5, 1.0, 0.3793], ["Si", 0.6667, 0.3333, 0.3793], ["Si", 0.8333, 0.6667, 0.3793], ["Si", 0.8333, 0.1667, 0.3793], ["C", 0.1667, 0.6667, 0.3655], ["C", 0.3333, 0.0, 0.3655], ["C", 0.1667, 0.1667, 0.3655], ["C", 0.3333, 0.5, 0.3655], ["C", 0.5, 0.8333, 0.3655], ["C", 0.5, 0.3333, 0.3655], ["C", 0.6667, 0.6667, 0.3655], ["C", 0.8333, 0.0, 0.3655], ["C", 0.6667, 0.1667, 0.3655], ["C", 0.8333, 0.5, 0.3655], ["C", 0.0, 0.8333, 0.3655], ["C", 0.0, 0.3333, 0.3655], ["H", 0.1667, 0.6667, 0.3421], ["H", 0.3333, 0.0, 0.3421], ["H", 0.1667, 0.1667, 0.3421], ["H", 0.3333, 0.5, 0.3421], ["H", 0.5, 0.8333, 0.3421], ["H", 0.5, 0.3333, 0.3421], ["H", 0.6667, 0.6667, 0.3421], ["H", 0.8333, 0.0, 0.3421], ["H", 0.6667, 0.1667, 0.3421], ["H", 0.8333, 0.5, 0.3421], ["H", 0.0, 0.8333, 0.3421], ["H", 0.0, 0.3333, 0.3421], ["Si", 0.001, 0.4979, 0.9994], ["Si", 0.165, 0.8308, 0.0013], ["Si", 0.9968, 0.9943, 0.0013], ["Si", 0.164, 0.3296, 0.0001], ["Si", 0.3302, 0.6634, 0.9995], ["Si", 0.3321, 0.1641, 0.0007], ["Si", 0.5, 0.4979, 0.9993], ["Si", 0.6633, 0.8301, 0.9993], ["Si", 0.4993, 0.9974, 0.0015], ["Si", 0.6666, 0.3306, 0.9997], ["Si", 0.8314, 0.6631, 0.0003], ["Si", 0.8327, 0.1652, 0.9998], ["C", 0.1661, 0.665, 0.0138], ["C", 0.3328, 0.9983, 0.014], ["C", 0.1651, 0.1634, 0.0139], ["C", 0.3323, 0.4978, 0.0128], ["C", 0.4973, 0.8299, 0.0136], ["C", 0.4991, 0.3313, 0.0132], ["C", 0.6649, 0.6645, 0.0134], ["C", 0.8312, 0.997, 0.0133], ["C", 0.6656, 0.1639, 0.0141], ["C", 0.833, 0.4971, 0.0134], ["C", 0.9985, 0.8298, 0.0145], ["C", 0.9992, 0.3313, 0.0138], ["Si", 0.1665, 0.6661, 0.055], ["Si", 0.3333, 0.9998, 0.0554], ["Si", 0.1663, 0.1662, 0.0552], ["Si", 0.3332, 0.4998, 0.0546], ["Si", 0.4994, 0.8324, 0.055], ["Si", 0.5, 0.3332, 0.0548], ["Si", 0.6661, 0.6662, 0.0547], ["Si", 0.8327, 0.9994, 0.0548], ["Si", 0.6667, 0.1663, 0.0551], ["Si", 0.8333, 0.4993, 0.0547], ["Si", 0.9995, 0.8324, 0.0554], ["Si", 0.9997, 0.333, 0.0549], ["C", 0.1667, 0.5, 0.0688], ["C", 0.3333, 0.8333, 0.0688], ["C", 0.1667, 1.0, 0.0688], ["C", 0.3333, 0.3333, 0.0688], ["C", 0.5, 0.6667, 0.0688], ["C", 0.5, 0.1667, 0.0688], ["C", 0.6667, 0.5, 0.0688], ["C", 0.8333, 0.8333, 0.0688], ["C", 0.6667, 1.0, 0.0688], ["C", 0.8333, 0.3333, 0.0688], ["C", 0.0, 0.6667, 0.0688], ["C", 0.0, 0.1667, 0.0688], ["Si", 0.1667, 0.5, 0.1102], ["Si", 0.3333, 0.8333, 0.1102], ["Si", 0.1667, 1.0, 0.1102], ["Si", 0.3333, 0.3333, 0.1102], ["Si", 0.5, 0.6667, 0.1102], ["Si", 0.5, 0.1667, 0.1102], ["Si", 0.6667, 0.5, 0.1102], ["Si", 0.8333, 0.8333, 0.1102], ["Si", 0.6667, 1.0, 0.1102], ["Si", 0.8333, 0.3333, 0.1102], ["Si", 0.0, 0.6667, 0.1102], ["Si", 0.0, 0.1667, 0.1102], ["C", 0.1667, 0.6667, 0.124], ["C", 0.3333, 0.0, 0.124], ["C", 0.1667, 0.1667, 0.124], ["C", 0.3333, 0.5, 0.124], ["C", 0.5, 0.8333, 0.124], ["C", 0.5, 0.3333, 0.124], ["C", 0.6667, 0.6667, 0.124], ["C", 0.8333, 0.0, 0.124], ["C", 0.6667, 0.1667, 0.124], ["C", 0.8333, 0.5, 0.124], ["C", 0.0, 0.8333, 0.124], ["C", 0.0, 0.3333, 0.124], ["Si", 0.1667, 0.6667, 0.1653], ["Si", 0.3333, 0.0, 0.1653], ["Si", 0.1667, 0.1667, 0.1653], ["Si", 0.3333, 0.5, 0.1653], ["Si", 0.5, 0.8333, 0.1653], ["Si", 0.5, 0.3333, 0.1653], ["Si", 0.6667, 0.6667, 0.1653], ["Si", 0.8333, 0.0, 0.1653], ["Si", 0.6667, 0.1667, 0.1653], ["Si", 0.8333, 0.5, 0.1653], ["Si", 0.0, 0.8333, 0.1653], ["Si", 0.0, 0.3333, 0.1653], ["C", 1.0, 0.5, 0.1789], ["C", 0.1667, 0.8333, 0.1789], ["C", 0.0, 0.0, 0.1789], ["C", 0.1667, 0.3333, 0.1789], ["C", 0.3333, 0.6667, 0.1789], ["C", 0.3333, 0.1667, 0.1789], ["C", 0.5, 0.5, 0.1789], ["C", 0.6667, 0.8333, 0.1789], ["C", 0.5, 1.0, 0.1789], ["C", 0.6667, 0.3333, 0.1789], ["C", 0.8333, 0.6667, 0.1789], ["C", 0.8333, 0.1667, 0.1789], ["Si", 1.0, 0.5, 0.2204], ["Si", 0.1667, 0.8333, 0.2204], ["Si", 0.0, 0.0, 0.2204], ["Si", 0.1667, 0.3333, 0.2204], ["Si", 0.3333, 0.6667, 0.2204], ["Si", 0.3333, 0.1667, 0.2204], ["Si", 0.5, 0.5, 0.2204], ["Si", 0.6667, 0.8333, 0.2204], ["Si", 0.5, 1.0, 0.2204], ["Si", 0.6667, 0.3333, 0.2204], ["Si", 0.8333, 0.6667, 0.2204], ["Si", 0.8333, 0.1667, 0.2204], ["C", 0.1667, 0.6667, 0.2342], ["C", 0.3333, 0.0, 0.2342], ["C", 0.1667, 0.1667, 0.2342], ["C", 0.3333, 0.5, 0.2342], ["C", 0.5, 0.8333, 0.2342], ["C", 0.5, 0.3333, 0.2342], ["C", 0.6667, 0.6667, 0.2342], ["C", 0.8333, 0.0, 0.2342], ["C", 0.6667, 0.1667, 0.2342], ["C", 0.8333, 0.5, 0.2342], ["C", 0.0, 0.8333, 0.2342], ["C", 0.0, 0.3333, 0.2342], ["H", 0.1667, 0.6667, 0.2576], ["H", 0.3333, 0.0, 0.2576], ["H", 0.1667, 0.1667, 0.2576], ["H", 0.3333, 0.5, 0.2576], ["H", 0.5, 0.8333, 0.2576], ["H", 0.5, 0.3333, 0.2576], ["H", 0.6667, 0.6667, 0.2576], ["H", 0.8333, 0.0, 0.2576], ["H", 0.6667, 0.1667, 0.2576], ["H", 0.8333, 0.5, 0.2576], ["H", 0.0, 0.8333, 0.2576], ["H", 0.0, 0.3333, 0.2576], ["O", 0.974, 0.8147, 0.6854], ["O", 0.0764, 0.3154, 0.8536], ["O", 0.8642, 0.1813, 0.6362], ["O", 0.486, 0.3192, 0.6845], ["O", 0.0245, 0.6701, 0.9143], ["Sn", 0.2198, 0.3869, 0.7177], ["O", 0.649, 0.0149, 0.9127], ["O", 0.8696, 0.9546, 0.8031], ["O", 0.8048, 0.9671, 0.8611], ["O", 0.9742, 0.5201, 0.854], ["O", 0.0465, 0.2922, 0.742], ["O", 0.3179, 0.6576, 0.6337], ["O", 0.1697, 0.0165, 0.7404], ["O", 0.5216, 0.9702, 0.8575], ["O", 0.3333, 0.1933, 0.6344], ["O", 0.51, 0.5845, 0.8385], ["Ti", 0.3097, 0.0771, 0.7755], ["Ti", 0.9951, 0.1794, 0.6627], ["Ti", 0.537, 0.4347, 0.857], ["O", 0.0495, 0.5122, 0.7786], ["O", 0.3293, 0.6685, 0.9629], ["O", 0.3067, 0.9923, 0.689], ["O", 0.3198, 0.1503, 0.964], ["Ti", 0.6064, 0.1327, 0.8775], ["O", 0.612, 0.987, 0.8003], ["Ti", 0.9486, 0.3249, 0.7691], ["O", 0.3236, 0.3194, 0.8483], ["O", 0.59, 0.4818, 0.8941], ["Sn", 0.1483, 0.1588, 0.9414], ["O", 0.0244, 0.1426, 0.9054], ["Sn", 0.9779, 0.7976, 0.9373], ["O", 0.9597, 0.2281, 0.8024], ["O", 0.169, 0.6721, 0.6788], ["O", 0.4349, 0.1264, 0.8058], ["O", 0.7785, 0.2093, 0.8522], ["O", 0.837, 0.6814, 0.6364], ["O", 0.2811, 0.8899, 0.7806], ["Sn", 0.8117, 0.8423, 0.6658], ["O", 0.8294, 0.166, 0.9643], ["O", 0.5042, 0.1441, 0.9146], ["O", 0.833, 0.6662, 0.965], ["O", 0.7883, 0.3046, 0.9016], ["O", 0.9923, 0.0104, 0.6369], ["Sn", 0.1595, 0.2769, 0.8166], ["Ti", 0.3601, 0.3436, 0.6567], ["O", 0.7602, 0.2372, 0.758], ["O", 0.341, 0.5152, 0.6837], ["O", 0.4712, 0.6464, 0.9132], ["O", 0.2926, 0.4383, 0.7925], ["Ti", 0.1714, 0.2684, 0.8819], ["O", 0.338, 0.3165, 0.7372], ["O", 0.5015, 0.4931, 0.9634], ["Ti", 0.1925, 0.5304, 0.6615], ["Ti", 0.934, 0.9371, 0.8788], ["Ti", 0.0361, 0.8363, 0.7255], ["O", 0.0129, 0.5004, 0.964], ["O", 0.6695, 0.3321, 0.6349], ["Ti", 0.4818, 0.4943, 0.9242], ["O", 0.4494, 0.8282, 0.6817], ["O", 0.8841, 0.0357, 0.686], ["O", 0.7011, 0.4911, 0.8375], ["Sn", 0.7833, 0.0563, 0.8249], ["O", 0.1627, 0.3203, 0.9644], ["O", 0.1612, 0.8241, 0.6357], ["O", 0.2586, 0.9238, 0.8415], ["O", 0.3053, 0.327, 0.9134], ["O", 0.4908, 0.4911, 0.6344], ["O", 0.1604, 0.9928, 0.9192], ["O", 0.1816, 0.3442, 0.6353], ["O", 0.5638, 0.9166, 0.7381], ["Sn", 0.6954, 0.1924, 0.9387], ["O", 0.6634, 0.7217, 0.6962], ["Sn", 0.9872, 0.6597, 0.661], ["O", 0.0124, 0.5097, 0.6353], ["O", 0.4536, 0.1374, 0.7444], ["Sn", 0.4208, 0.9239, 0.8179], ["Sn", 0.2211, 0.6881, 0.7649], ["O", 0.0585, 0.3589, 0.6833], ["Ti", 0.61, 0.1041, 0.7365], ["O", 0.1081, 0.4465, 0.9023], ["Sn", 0.6774, 0.3341, 0.6767], ["Ti", 0.8937, 0.6268, 0.839], ["Ti", 0.3388, 0.8814, 0.6638], ["Sn", 0.3335, 0.9925, 0.9369], ["O", 0.6633, 0.3223, 0.9642], ["O", 0.9287, 0.7832, 0.8586], ["O", 0.5998, 0.6623, 0.7787], ["Ti", 0.9458, 0.3733, 0.8758], ["O", 0.9191, 0.6849, 0.8012], ["O", 0.8461, 0.5102, 0.6881], ["O", 0.4722, 0.9949, 0.6356], ["O", 0.1666, 0.8366, 0.9648], ["O", 0.878, 0.7934, 0.745], ["O", 0.1074, 0.7238, 0.7348], ["Sn", 0.5186, 0.8281, 0.9344], ["Ti", 0.3025, 0.1073, 0.842], ["O", 0.3304, 0.8143, 0.9186], ["O", 0.2017, 0.1232, 0.8034], ["Sn", 0.507, 0.7436, 0.7122], ["O", 0.6735, 0.8348, 0.636], ["O", 0.3209, 0.612, 0.7362], ["Ti", 0.4499, 0.6052, 0.804], ["O", 0.8548, 0.8394, 0.9117], ["O", 0.6517, 0.1687, 0.6993], ["O", 0.1315, 0.0866, 0.8625], ["O", 0.3526, 0.7161, 0.802], ["O", 0.488, 0.2143, 0.8604], ["Sn", 0.3272, 0.1606, 0.7113], ["O", 0.0018, 0.9864, 0.965], ["Sn", 0.1525, 0.607, 0.9319], ["O", 0.6526, 0.8279, 0.9639], ["O", 0.2005, 0.2204, 0.6855], ["O", 0.4963, 0.9963, 0.9644], ["Sn", 0.8103, 0.7725, 0.785]]}, "definitions": "The barrier for holes is the channel's valence edge less the insulator's, and that for electrons is the insulator's conduction edge less the channel's. By our own rule, the glass's valence edge passes over one filled level for every 20 anions, which in oxides usually puts it 0.2 to 0.7 eV under the highest, and with nitrogen can put it further. Its conduction edge passes over up to as many empty levels that are spread over fewer than ten atoms.", "run_times": ["r²SCAN and HSE06 on the channel's crystal (8 atoms): 8 s on 16 vCPUs (Intel Xeon).", "melt, quench and vibrations of the glass with PET-MAD, 6 runs (108 atoms): 1,410 to 3,450 s each on 4 vCPUs (AMD EPYC).", "r²SCAN relaxation of the glass in the DFT code, 6 runs (108 atoms): 297 to 1,171 s each on 16 vCPUs (Intel Xeon).", "levels of the glass in the DFT code, once with HSE06 and twice with dielectric-dependent PBE0, 6 runs (108 atoms): 498 to 1,029 s each on 16 vCPUs (Intel Xeon).", "melt and quench of the insulator on the channel with PET-MAD, 10 runs (282 atoms): 1,013 to 1,596 s each on 16 vCPUs (AMD EPYC, Intel Xeon).", "r²SCAN relaxation of the stack in the DFT code, 10 runs (378 atoms): 293 to 810 s each on 16 vCPUs (Intel Xeon)."]}